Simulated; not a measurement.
{"property": "charge levels of a point defect", "host": "rutile SnO₂", "formula": "SnO2", "space_group": "P4_2/mnm", "defect": "a vacancy of O", "symbol": "v_O", "method": "The defects' values and the gaps are calculated by DFT, and not measured. The main ones are the hybrid HSE06's, with PBE0's and r²SCAN's beside them where those were obtained. The program is the DFT code, a plane-wave PAW code, at 420 eV, with one mean-value k-point in each supercell. In every functional the cell is held at r²SCAN's lattice, and the host's sites and the distances between them are r²SCAN's. At each charge r²SCAN relaxed many starts in the small cell (sites, bonds made or broken, spins and random moves), and the best of those in the main cell. HSE06 then relaxed the best few at the charges that might be stable, with further starts where a carrier might settle on one atom. PBE0, whose gap is wider, relaxed HSE06's lowest states again. Charged cells have Kumagai and Oba's correction (Phys. Rev. B 89, 195205), by our own code, with the static permittivity. Band edges are the perfect crystal's in the same functional, a hybrid's from a coarse mesh plus r²SCAN's change to a fine one, and they aren't shifted to the measured gap. As a check of the size, r²SCAN's lowest structures were relaxed again in the large cell. There is no spin–orbit coupling, dispersion term or vibrational energy. Each run's spin is collinear and fixed. Open shells with no net spin were tried only on dangling bonds in a covalent crystal, or where some moments had turned over by themselves. Holes on separate anions were mostly tried only with parallel spins, so their net spin is undecided.", "known_error": "Against 60 measured levels of pairs, most of them in Si and none a deep one in an oxide, this method's HSE06 missed by 0.09 eV on average and by at most 0.42, so close levels or spins may be in the wrong order, and 14 of the 60 came out metastable or at or beyond a band's edge. Against 18 measured binding energies HSE06 missed by 0.21 eV on average and by at most 0.74, nearly always binding too strongly. Other functionals' values weren't checked against measurements. Levels in wide-gap oxides and nitrides are probably less sure, since they move with the share of exact exchange. The large cell moved about 95% of r²SCAN's levels and bindings by 0.09 eV or less, though it tends to move a layered host's further. Searching 61 defects again, with three times the random moves, found a lower state in HSE06 for 5 of them, by 0.2 to 0.5 eV, and at 7 of 183 stable charges.", "definitions": "Each charge has the lowest sites, shape and spin that were found for it, so a level may join states on unlike sites. Levels are thermodynamic. Stable charges, structures and unlabelled values are HSE06's. A level at or just beyond an edge is of a localised state, and may lie inside the real gap, above all where HSE06's is too narrow. Another functional's values are for the same charges, from its own valence band, and may lie outside its own gap. They're left out where no such state was obtained in it, or its lowest isn't counted. A state isn't counted if a carrier has over 30% of its weight spread on the far half of the atoms, so shallow, hydrogen-like levels are missing, and such a donor or acceptor shows as charged across the gap. Nor is one in which the host breaks down at an extreme charge, by joining its anions with more holes than the parts bring or by further atoms leaving their sites, though most that have a milder charge's shape do count, as do most pairs with v_O at +2. Such states weren't searched in full. A state's energy is its cell's less the perfect cell's, with its electrons exchanged at the valence band's top and no reservoir for its atoms. Its nearest atoms are in Å from its middle. An atom's moment is the spin in its share of the cell, which can be a neighbour's dangling bond's. A small v is a vacancy.", "notes_with_values_in_HSE06_unless_they_name_another_method": [], "band_gap_eV": {"HSE06": 2.84, "PBE0": 3.55, "r2SCAN": 1.77}, "stable_charges_in_HSE06": [2, 1, 0], "charge_transition_levels": [{"transition": "(+2/+1)", "above_valence_band_eV": {"HSE06": 2.41, "PBE0": 2.81, "r2SCAN": 1.4, "r2SCAN_in_the_large_cell": 1.39}, "below_conduction_band_in_HSE06_eV": 0.43}, {"transition": "(+1/0)", "above_valence_band_eV": {"HSE06": 2.47, "PBE0": 2.86, "r2SCAN": 1.52, "r2SCAN_in_the_large_cell": 1.51}, "below_conduction_band_in_HSE06_eV": 0.37}], "states": [{"method": "HSE06", "charge": 2, "stable_for_fermi_levels_eV": [0.0, 2.41], "net_spin_μB": 0, "structure": "A 3-fold site of O is empty.", "energy_eV": {"HSE06": 564.183}, "of_which_Kumagai_Oba_correction_eV": 0.503, "nearest_atoms": ["Sn 1.06 -1.06 1.76", "Sn 1.06 -1.06 -1.76", "Sn -1.66 1.65 0.00", "O 1.76 -1.75 0.00", "O -2.30 0.49 1.54", "O -2.30 0.49 -1.54", "O -0.51 2.31 1.54", "O -0.51 2.31 -1.54", "O 2.30 0.54 1.58", "O 2.30 0.54 -1.58", "O -0.52 -2.32 1.58", "O -0.52 -2.32 -1.58"]}, {"method": "HSE06", "charge": 1, "stable_for_fermi_levels_eV": [2.41, 2.47], "net_spin_μB": 1, "structure": "A 3-fold site of O is empty. Its largest moments, in μB, are 0.17 on Sn, 0.17 on Sn and 0.10 on Sn.", "energy_eV": {"HSE06": 566.591}, "of_which_Kumagai_Oba_correction_eV": 0.107, "nearest_atoms": ["Sn 0.98 0.98 -1.67", "Sn 0.98 0.98 1.67", "Sn -1.57 -1.57 0.00", "O 1.82 1.83 0.00", "O -0.50 -2.33 -1.57", "O -0.50 -2.33 1.57", "O -2.33 -0.50 1.57", "O -2.33 -0.50 -1.57", "O -0.55 2.34 1.58", "O -0.55 2.34 -1.58"]}, {"method": "HSE06", "charge": 0, "stable_for_fermi_levels_eV": [2.47, 2.84], "net_spin_μB": 0, "structure": "A 3-fold site of O is empty.", "energy_eV": {"HSE06": 569.059}, "of_which_Kumagai_Oba_correction_eV": 0, "nearest_atoms": ["Sn -0.89 0.89 1.56", "Sn -0.90 0.89 -1.56", "Sn 1.45 -1.45 0.00", "O -1.86 1.86 0.00", "O 0.51 -2.35 -1.59"]}], "search": {"charges_tried": [-2, -1, 0, 1, 2], "r2SCAN_relaxations_in_the_small_cell": 261, "r2SCAN_relaxations_in_the_main_cell": 11, "HSE06_relaxations": 3}, "host_crystal": {"lattice": "relaxed in r²SCAN", "primitive_cell_Å": ["0.0000 0.0000 3.2003", "4.7600 0.0000 0.0000", "0.0000 4.7600 0.0000"], "atoms_Å": ["Sn 0.0000 0.0000 0.0000", "Sn 2.3800 2.3800 1.6002", "O 1.4560 1.4560 0.0000", "O 3.3040 3.3040 0.0000", "O 0.9240 3.8361 1.6002", "O 3.8361 0.9240 1.6002"], "static_permittivity_in_r2SCAN_xx_yy_zz": [11.9, 11.9, 9.6], "supercells": {"small": {"atoms": 72, "nearest_image_Å": 9.6}, "main": {"atoms": 120, "nearest_image_Å": 12.4, "matrix": [[-2, 2, -1], [2, -1, -2], [-2, -2, 1]], "k_point": [0.188, -0.23, 0.25]}, "large": {"atoms": 288, "nearest_image_Å": 16.5}}}, "run_times": ["search of many r²SCAN relaxations, four at a time, in the small cell, 5 runs (71 atoms): 594 to 924 s each on 16 vCPUs (AMD EPYC).", "r²SCAN relaxation, in the main cell, 12 runs: 36 to 117 s each on 8 vCPUs (AMD EPYC).", "HSE06 band edges, in the primitive cell (6 atoms): 9 s on 32 vCPUs (AMD EPYC).", "r²SCAN band edges, in the primitive cell, 2 runs (6 atoms): 8 s each on 32 vCPUs (AMD EPYC).", "HSE06 relaxation, in the main cell, 4 runs: 5 to 8 s each on one H100.", "r²SCAN relaxation, in the large cell, 4 runs: 4 to 7 s each on one H100.", "PBE0 relaxation, in the main cell, 4 runs: 5 to 7 s each on one H100.", "PBE0 band edges, in the primitive cell (6 atoms): 8 s on 32 vCPUs (AMD EPYC)."]}